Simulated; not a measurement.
{"formula": "Zr4Ga2CN", "space_group": "P-3m1", "property": "Bader charges", "method": {"name": "r²SCAN, with Bader's analysis of the density", "program": "our DFT code", "known_error": "In our tests on over 100 crystals, our DFT code's and VASP's mean charges of an element differed by 0.01 e in the median, and by about 0.3 e at most, in perchlorates, where our DFT code's match a calculation with all the electrons."}, "notes": ["Sites are numbered by element in the order of the structure's list, and are given only where an element's atoms differ by 0.05 e or more.", "A Bader charge is not an oxidation state: in a salt it's usually smaller, and in an alloy it also counts how the atoms share the space.", "Our own script averages the atoms' charges, and gives any maximum of the density on a bond between two like atoms of a non-metal or metalloid to those atoms.", "Electrons between the atoms, as in an electride, count as an atom's unless the density has a maximum there."], "structure": {"cell": {"a": 3.308, "c": 13.979}, "sites": [["Zr", "2d", "1/3", "2/3", 0.0907], ["Zr", "2d", "1/3", "2/3", 0.4114], ["Ga", "2d", "1/3", "2/3", 0.7477], ["C", "1a", 0, 0, 0], ["N", "1b", 0, 0, 0.5]], "relaxed_in": "r²SCAN", "starting_structure": "a calculated one from the Open Quantum Materials Database"}, "values": {"mean_charges_e": {"Zr": 1.6, "Ga": -1.12, "C": -2.19, "N": -1.98}, "charges_of_unlike_sites_e": {"Zr1": 1.64, "Zr2": 1.57}, "mean_basin_volumes_Å3": {"Zr": 14.1, "Ga": 24.5, "C": 14.4, "N": 12.7}}, "ground_state": {"method": "r²SCAN", "program": "our DFT code", "energy_above_hull_meV_per_atom": 78, "magnetic_order": "none"}, "run_times": {"this_property": ["Our DFT code, r²SCAN single point with Bader charges (8 atoms, 900 k-points): 20 s on 4 vCPUs (Intel Xeon)."]}}